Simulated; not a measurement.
{"formula": "SrN2", "space_group": "I4/mmm", "property": "phonon spectrum", "method": {"name": "harmonic phonons by finite displacements in r²SCAN", "program": "The DFT code for the forces and phonopy 4.13 for the interpolation, with our own scripts for the force constants and sums", "known_error": "In our tests on crystals that r²SCAN makes magnetic metals, the highest optical frequency at Γ, without any longitudinal shift, was typically 4% from the measured one and at worst 19% (12 crystals), but it gave a stable ferromagnet (hcp Co) a large imaginary mode in two programs."}, "notes": ["The force constants are from frozen waves at 10 distinct wavevectors, on a superlattice that is at least 10 Å across.", "The electrons are smeared by 0.15 eV, which weakens any anomaly that comes from the Fermi surface.", "The sums over the modes are given whether or not the crystal survives to each temperature, and leave out anharmonicity, thermal expansion, the electrons' part and the spins' part.", "The k-points can move a metal's low modes far: in our tests a denser mesh raised one by half in one metal, and made a large imaginary one real in another.", "The spectrum is that of this magnetic state, and weak moments that the real metal lacks could hide an instability.", "An instability that the Fermi surface causes between the calculated wavevectors could be missed, as could a weak one to a uniform strain.", "The Debye temperature is that of a Debye spectrum with the same mean frequency, and can lie far from the usual one, which rests on the sound waves.", "The dispersion's lines are in the reciprocal axes of the conventional cell, and run from Γ up to the wave that doubles the primitive cell. A point with * is interpolated, which is least sure for the lowest branches, and can make a real mode imaginary.", "Wavevectors q are in the reciprocal axes of the conventional cell.", "The remaining notes are on the crystal's structure and ground state.", "The measured crystal that matches it was made under high pressure, and may be only metastable at normal pressure.", "r²SCAN makes azides too stable beside N₂. So an azide can seem stable though the real one would release energy by giving off N₂."], "caution": "Some of these results are doubtful; see the notes after them.", "structure": {"cell": {"a": 3.832, "c": 6.302}, "sites": [["Sr", "2a", 0, 0, 0], ["N", "4e", 0, 0, 0.4001]], "relaxed_in": "r²SCAN", "starting_structure": "a measured one from the Crystallography Open Database"}, "values": {"has_imaginary_modes": false, "highest_frequency_cm-1": 1511, "optical_frequencies_at_gamma_cm-1": [222, 222, 289, 289, 290, 1511], "frequencies_at_zone_boundary_cm-1": {"q = (1/2, 1/2, 0)": [83, 101, 147, 229, 266, 273, 350, 354, 1404], "q = (1/2, 0, 1/2)": [99, 131, 161, 231, 253, 257, 305, 327, 1406], "q = (0, 0, 1)": [102, 102, 142, 233, 233, 263, 281, 281, 1366]}, "dispersion_cm-1": {"(ζ, 0, 0)": {"ζ = 0": [0, 0, 0, 222, 222, 289, 289, 290, 1511], "ζ = 1/4*": [43, 71, 105, 233, 256, 266, 269, 310, 1476], "ζ = 1/2": [89, 107, 148, 239, 244, 248, 286, 314, 1411], "ζ = 3/4*": [106, 128, 129, 239, 250, 264, 264, 300, 1374], "ζ = 1": [102, 102, 142, 233, 233, 263, 281, 281, 1366]}, "(ζ, ζ, 0)": {"ζ = 0": [0, 0, 0, 222, 222, 289, 289, 290, 1511], "ζ = 1/8*": [29, 41, 82, 224, 247, 268, 293, 299, 1493], "ζ = 1/4": [55, 74, 130, 227, 260, 281, 305, 310, 1452], "ζ = 3/8*": [76, 94, 146, 228, 265, 282, 330, 339, 1417], "ζ = 1/2": [83, 101, 147, 229, 266, 273, 350, 354, 1404]}, "(0, 0, ζ)": {"ζ = 0": [0, 0, 0, 222, 222, 289, 289, 290, 1511], "ζ = 1/4*": [25, 25, 102, 219, 219, 290, 290, 299, 1494], "ζ = 1/2": [59, 59, 155, 218, 218, 289, 289, 305, 1447], "ζ = 3/4*": [90, 90, 159, 225, 225, 281, 285, 285, 1391], "ζ = 1": [102, 102, 142, 233, 233, 263, 281, 281, 1366]}}, "density_of_states": {"bin_width_cm-1": 100, "percent_of_modes": [8, 25, 39, 16, 0, 0, 0, 0, 0, 0, 0, 0, 0, 3, 8, 0]}, "mean_frequency_cm-1": 349, "mean_frequency_by_element_cm-1": {"Sr": 129, "N": 459}, "debye_temperature_of_the_mean_frequency_K": 670, "widest_gap_cm-1": 1008, "branch_groups": [{"branches": 3, "range_cm-1": [0, 162], "kinetic_energy_percent": {"Sr": 91}}, {"branches": 5, "range_cm-1": [217, 358], "kinetic_energy_percent": {"N": 95}}, {"branches": 1, "range_cm-1": [1366, 1511], "kinetic_energy_percent": {"N": 100}}], "zero_point_energy_meV_per_atom": 65.0, "vibrational_free_energy_meV_per_atom": {"50 K": 65, "100 K": 63, "200 K": 50, "298 K": 29, "600 K": -74, "1000 K": -265}, "vibrational_entropy_J_per_K_mol_atoms": {"50 K": 1.7, "100 K": 6.7, "200 K": 17.0, "298 K": 24.6, "600 K": 39.7, "1000 K": 51.6}, "isochoric_heat_capacity_J_per_K_mol_atoms": {"50 K": 4.1, "100 K": 11.0, "200 K": 17.9, "298 K": 20.2, "600 K": 22.8, "1000 K": 24.0}, "isochoric_specific_heat_at_298_K_J_per_g_K": 0.524, "mean_on_site_force_constant_N_per_m": {"Sr": 99, "N": 327}, "rms_displacement_along_one_axis_at_298_K_Å": {"Sr": 0.089, "N": 0.101}, "rms_displacement_along_one_axis_at_0_K_Å": {"Sr": 0.041, "N": 0.065}, "rms_displacement_by_axis_at_298_K_Å": {"Sr": {"c": 0.084, "perpendicular to c": 0.091}, "N": {"c": 0.09, "perpendicular to c": 0.106}}}, "ground_state": {"method": "r²SCAN", "program": "dft", "energy_above_hull_meV_per_atom": 0, "magnetic_order": "antiferromagnetic"}, "notes_on_the_results": {"notes": ["The zone's boundary is listed only where a wave doubles the cell. The softest mode there has 78% of its kinetic energy on Sr and 22% on N, and moves the atoms mostly along c.", "It's calculated as a metal, without LO–TO splitting, so if the real crystal has a gap, the top of each band of modes may be too low.", "The forces are those of its calculated antiferromagnetic order at 0 K.", "The remaining notes are on the crystal's structure and ground state.", "Only some starts reach its moments, and DFT often gives such a metal moments that the real one lacks, so this one's may not be real.", "The ground state's bands, in r²SCAN, touch or overlap only slightly, and that functional can close a real gap."]}, "run_times": {"this_property": ["r²SCAN single point (6 atoms, 1,536 k-points, spin-polarised): 19 s on 4 vCPUs (AMD EPYC).", "r²SCAN single point, 26 runs (spin-polarised): from 12 s (6 atoms, 1,536 k-points) to 69 s (24 atoms, 384 k-points) on 16 vCPUs (AMD EPYC), summing to 19 min.", "phonopy, phonon spectrum and thermal properties from given force constants (3 atoms): 1 s on 4 vCPUs (AMD EPYC).", "phonopy, phonon density of states from given force constants (3 atoms): 1 s on 4 vCPUs (AMD EPYC).", "phonopy, phonon dispersion from given force constants (3 atoms): 2 s on 4 vCPUs (AMD EPYC).", "Together these used 5.1 vCPU-hours."]}}